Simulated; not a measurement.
{"formula": "KCuSc2S4", "space_group": "Cmcm", "property": "effective masses", "method": {"name": "r²SCAN without spin–orbit coupling or phonons, as the bare bands' conductivity masses, averaged over each edge's carriers at 300 K", "program": "The DFT code and BoltzTraP2 26.3.1"}, "notes": ["A carrier's mass is the harmonic mean over directions.", "The distance to the next band is the least at one k-point, among the states within 0.1 eV of the edge.", "Coordinates of k are in the reciprocal axes of the conventional cell.", "The remaining notes are on the crystal's structure and ground state.", "r²SCAN puts Cu's and Ag's filled d levels too high, so such a compound's gap is typically 0.6 to 1.1 eV too narrow, and can close."], "caution": "Some of these results are doubtful; see the notes after them.", "structure": {"cell": {"a": 3.781, "b": 12.946, "c": 13.206}, "sites": [["K", "4c", 0, 0.1124, 0.25], ["Cu", "4c", 0, 0.8353, 0.25], ["Sc", "8f", 0, 0.3667, 0.064], ["S", "4a", 0, 0, 0], ["S", "4c", 0, 0.4323, 0.25], ["S", "8f", 0, 0.2605, 0.6054]], "relaxed_in": "r²SCAN", "starting_structure": "a calculated one from the Alexandria database"}, "values": {"electron_mass_mₑ": 0.97, "electron_masses_by_direction_mₑ": {"along a": 0.43, "along b": 1.9, "along c": 4.5}, "electron_density_of_states_mass_mₑ": 1.5, "effective_density_of_conduction_states_at_300_K_per_cm3": 4.6e+19, "conduction_bottom_at": "zone-boundary point k = (0, 1, 0)", "distance_to_the_next_conduction_band_eV": 0.0, "hole_mass_mₑ": 0.77, "hole_masses_by_direction_mₑ": {"along a": 0.38, "along c": 1.2, "along b": 2.5}, "hole_density_of_states_mass_mₑ": 0.94, "effective_density_of_valence_states_at_300_K_per_cm3": 2.3e+19, "valence_top_at": "Γ", "distance_to_the_next_valence_band_eV": 0.1}, "ground_state": {"method": "r²SCAN", "program": "dft", "energy_above_hull_meV_per_atom": 8, "magnetic_order": "none"}, "notes_on_the_results": {"notes": ["The gap of these bands, 0.91 eV, is well under HSE06's with spin–orbit coupling, 1.65, so their edges may be other states than the real ones, or have other shapes."], "on_the_method": {"known_error": "These bands' gap is far from HSE06's, which our tests don't cover, and a light band's mass can then be off by a factor of two or more."}}, "run_times": {"this_property": ["r²SCAN single point with band energies, 6 runs (16 atoms, 80 k-points): from 12 s (bands at 30 k-points) to 34 s (bands at 320 k-points) on 16 vCPUs (Intel Xeon), summing to 2.2 min.", "BoltzTraP2, band interpolation and Boltzmann transport (16 atoms, 6 bands, 419 irreducible k-points): 12 s on 4 vCPUs (AMD EPYC).", "Together these used 35 vCPU-minutes."]}}